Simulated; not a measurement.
{"formula": "Bi4V2O11", "space_group": "Cm", "property": "orbital make-up of the electronic states", "method": {"name": "r²SCAN, with Löwdin's projections of the states", "program": "our DFT code", "known_error": "In our tests on 61 crystals, our DFT code and VASP agreed within 0.05 eV on a centre and 1 point on a share nine times in ten, but another choice of orbitals often changes a share by 10 to 60% of itself, and typically moves a centre by 0.1 eV, or by 0.3 for an early metal's d and 0.7 for a metal's p."}, "notes": ["Our DFT code projects the states on free atoms' orbitals, made orthogonal by Löwdin's method, and our own script averages over energy, so counts and shares are approximate.", "A shell's centre is the mean energy of the middle 80% of its filled states, over all its element's atoms, and its marks are the means around their 10% and 90% points. Its count includes its share of the bonds, so a formally empty shell has one too.", "What a shell has below the lowest energy that is counted, as in the 2s bands of N, O and F, is left out, so its count can be short.", "Energies are from the valence-band top, and states are counted down to −12 eV, or −17 for Bi 6s. A shell may have gaps between its marks, so its centre is a mean and needn't be a level. Weight in a distant band can pull a mark far out, and the centre too.", "The shares of the highest filled and the lowest empty state are means over any states that are degenerate with them. Those within 0.3 eV can differ, since a flatter band nearby can outweigh that state.", "The rest of the states lies in shells that aren't named, such as most elements' outer s, or in no orbital, as between the atoms. Most metals' empty p shells aren't projected on, so their neighbours' counts and shares take in part of that weight.", "These states are calculated without spin–orbit coupling, which would split Bi 6p.", "The remaining notes are on the crystal's structure and ground state.", "With spin–orbit coupling a gap in r²SCAN is usually too narrow, so it needn't be nearer the real one than the gap without."], "caution": "The crystal's structure or ground state is in some doubt; see the notes after the results.", "structure": {"cell": {"a": 5.678, "b": 15.163, "c": 5.628, "beta": 92.18}, "sites": [["Bi", "4b", 0, 0.1612, 0], ["Bi", "4b", 0.0706, 0.3238, 0.4775], ["V", "2a", 0.0725, 0, 0.5126], ["V", "2a", 0.5022, 0, 0.9423], ["O", "2a", 0.2796, 0, 0.1191], ["O", "2a", 0.3732, 0, 0.6434], ["O", "2a", 0.9184, 0, 0.7548], ["O", "4b", 0.1319, 0.3988, -0.0022], ["O", "4b", 0.3006, 0.2472, 0.2248], ["O", "4b", 0.3201, 0.2502, 0.7073], ["O", "4b", 0.4913, 0.4023, 0.3819]], "relaxed_in": "r²SCAN", "starting_structure": "a calculated one from the Alexandria database"}, "values": {"filled_shells": {"Bi 6s": {"electrons_per_atom": 1.8, "centre_eV": -8.06, "lower_mark_eV": -9.8, "upper_mark_eV": -1.0}, "Bi 6p": {"electrons_per_atom": 1.3, "centre_eV": -3.42, "lower_mark_eV": -4.9, "upper_mark_eV": -1.1}, "V 3d": {"electrons_per_atom": 2.9, "centre_eV": -3.61, "lower_mark_eV": -4.8, "upper_mark_eV": -1.9}, "O 2p": {"electrons_per_atom": 4.9, "centre_eV": -2.56, "lower_mark_eV": -4.9, "upper_mark_eV": -0.8}}, "shares_within_0.3_eV_of_the_valence_band_top_percent": {"O 2p": 78, "Bi 6s": 15, "Bi 6p": 4, "V 3d": 1, "the rest": 2}, "shares_within_0.3_eV_of_the_conduction_band_bottom_percent": {"V 3d": 68, "O 2p": 23, "Bi 6p": 5, "the rest": 4}, "shares_of_the_highest_filled_state_percent": {"O 2p": 79, "Bi 6s": 16, "Bi 6p": 3, "the rest": 2}, "shares_of_the_lowest_empty_state_percent": {"V 3d": 59, "Bi 6p": 20, "O 2p": 14, "the rest": 7}}, "ground_state": {"method": "r²SCAN", "program": "our DFT code", "energy_above_hull_meV_per_atom": 11, "magnetic_order": "none"}, "notes_on_the_results": {"notes": ["The remaining notes are on the crystal's structure and ground state.", "The crystal's relaxation moved far from the starting structure.", "The crystal lies 11 meV per atom above another structure of this formula, one from the Materials Project in space group P2_1/c.", "By learned potentials' estimate, a mixture with Bi₃VO₇ (from OQMD, space group P-1), which is large and not calculated here, lies about 10 meV per atom below the lowest calculated mixture of competing phases. That is too little for an estimate to count, so the energy above the hull may be too low. The estimate rests on a structure that a learned potential relaxed, and DFT didn't.", "Without spin–orbit coupling, a wide gap in r²SCAN of an oxide of Bi is typically within about 10% of the measured edge of absorption."]}, "run_times": {"this_property": ["Our DFT code, r²SCAN single point with density of states (17 atoms, 5×5×5 k-mesh, 1,210-point k-mesh for the density of states): 53 s on 16 vCPUs (AMD EPYC)."]}}